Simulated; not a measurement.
{"formula": "LaY3N4", "space_group": "P2/c", "property": "phonon spectrum", "method": {"name": "harmonic phonons by finite displacements in r²SCAN", "program": "Our DFT code for the forces and phonopy 4.13 for the interpolation, with our own scripts for the force constants and sums", "known_error": "In our tests of r²SCAN, 11 of 136 crystals with a measured structure had an imaginary mode, and in 7 crystals whose lowest mode was at 20i to 73i cm⁻¹, VASP's lay within 9 cm⁻¹ of it."}, "notes": ["The force constants are from frozen waves at 8 distinct wavevectors, on a superlattice that is at least 12 Å across.", "The LO–TO splitting is from Born charges and ε∞ found by perturbation theory in our DFT code with r²SCAN.", "The zone's boundary is listed only where a wave doubles the cell.", "The dispersion's lines are in the reciprocal axes of the conventional cell, and run from Γ up to the wave that doubles the primitive cell. A point with * is interpolated, which is least sure for the lowest branches, and can make a real mode imaginary. At ζ = 0 the longitudinal modes have their shift for that direction.", "A negative frequency is an imaginary one.", "Wavevectors q are in the reciprocal axes of the conventional cell."], "caution": "Some of these results are doubtful; see the notes after them.", "values": {"has_imaginary_modes": true, "most_imaginary_frequency_cm-1": -51, "most_imaginary_at": "Γ", "highest_frequency_cm-1": 555, "optical_frequencies_at_gamma_cm-1": [-51, 43, 82, 103, 109, 110, 115, 116, 116, 132, 136, 156, 156, 172, 182, 182, 189, 190, 203, 206, 228, 233, 233, 258, 281, 283, 310, 313, 328, 333, 336, 337, 358, 363, 368, 369, 377, 384, 410, 412, 413, 510, 510, 551, 553], "frequencies_at_zone_boundary_cm-1": {"q = (0, 1/2, 0)": [64, 72, 76, 83, 117, 121, 130, 134, 135, 135, 140, 145, 153, 154, 170, 170, 183, 186, 190, 195, 203, 212, 218, 235, 239, 247, 264, 265, 308, 315, 326, 330, 338, 342, 345, 351, 376, 382, 387, 403, 411, 425, 472, 482, 503, 506, 542, 548], "q = (1/2, 0, 0)": [79, 79, 89, 91, 114, 115, 120, 132, 142, 143, 144, 145, 154, 156, 166, 175, 183, 199, 210, 216, 222, 226, 228, 237, 250, 252, 255, 271, 287, 306, 308, 313, 318, 329, 341, 349, 356, 373, 377, 382, 465, 472, 474, 474, 477, 486, 546, 552], "q = (0, 0, 1/2)": [80, 80, 84, 84, 120, 120, 129, 129, 136, 136, 142, 142, 156, 156, 173, 173, 189, 189, 217, 217, 221, 221, 234, 234, 246, 246, 271, 271, 287, 287, 319, 319, 321, 321, 343, 343, 366, 366, 380, 380, 463, 463, 475, 475, 486, 486, 548, 548], "q = (1/2, 0, 1/2)": [88, 88, 91, 91, 106, 106, 116, 116, 118, 118, 135, 135, 145, 145, 156, 156, 176, 176, 189, 189, 197, 197, 231, 231, 237, 237, 258, 258, 278, 278, 284, 284, 316, 316, 327, 327, 341, 341, 370, 370, 413, 413, 501, 501, 519, 519, 553, 553], "q = (1/2, 1/2, 0)": [91, 102, 103, 106, 113, 118, 119, 125, 130, 137, 148, 159, 160, 173, 174, 177, 191, 192, 203, 208, 211, 212, 222, 225, 227, 256, 278, 286, 294, 301, 309, 314, 315, 336, 344, 354, 355, 358, 369, 374, 457, 461, 468, 474, 507, 513, 532, 538], "q = (1/2, 1/2, 1/2)": [93, 93, 103, 103, 118, 118, 120, 120, 131, 131, 149, 149, 152, 152, 160, 160, 192, 192, 210, 210, 224, 224, 240, 240, 245, 245, 285, 285, 290, 290, 304, 304, 321, 321, 331, 331, 341, 341, 362, 362, 440, 440, 474, 474, 526, 526, 540, 540], "q = (0, 1/2, 1/2)": [95, 95, 111, 111, 112, 112, 117, 117, 143, 143, 144, 144, 166, 166, 173, 173, 198, 198, 203, 203, 218, 218, 226, 226, 233, 233, 280, 280, 291, 291, 310, 310, 327, 327, 353, 353, 362, 362, 366, 366, 458, 458, 471, 471, 513, 513, 533, 533]}, "dispersion_cm-1": {"(ζ, 0, 0)": {"ζ = 0": [0, 0, 0, 43, 57, 103, 109, 110, 115, 115, 116, 132, 136, 156, 156, 172, 182, 182, 182, 190, 199, 206, 228, 233, 233, 258, 273, 281, 308, 313, 327, 328, 336, 337, 358, 363, 367, 368, 372, 384, 410, 412, 413, 510, 510, 521, 551, 553], "ζ = 1/4*": [47, 48, 99, 106, 107, 108, 113, 121, 122, 131, 131, 134, 150, 152, 161, 166, 173, 176, 179, 199, 217, 217, 229, 229, 251, 260, 272, 283, 299, 309, 314, 319, 332, 335, 338, 350, 358, 373, 374, 377, 422, 441, 443, 497, 499, 532, 535, 555], "ζ = 1/2": [79, 79, 89, 91, 114, 115, 120, 132, 142, 143, 144, 145, 154, 156, 166, 175, 183, 199, 210, 216, 222, 226, 228, 237, 250, 252, 255, 271, 287, 306, 308, 313, 318, 329, 341, 349, 356, 373, 377, 382, 465, 472, 474, 474, 477, 486, 546, 552]}, "(0, ζ, 0)": {"ζ = 0": [-51, 0, 0, 0, 82, 103, 109, 110, 115, 115, 116, 132, 136, 156, 156, 172, 182, 182, 183, 189, 203, 206, 228, 229, 233, 258, 281, 283, 310, 313, 328, 333, 333, 337, 354, 358, 363, 369, 377, 384, 410, 412, 412, 502, 510, 526, 552, 553], "ζ = 1/4*": [34, 44, 81, 87, 101, 109, 114, 119, 121, 126, 126, 133, 145, 154, 160, 165, 177, 179, 183, 199, 205, 211, 217, 228, 243, 269, 272, 288, 308, 310, 324, 327, 332, 346, 348, 356, 357, 366, 381, 385, 408, 437, 443, 480, 515, 529, 538, 551], "ζ = 1/2": [64, 72, 76, 83, 117, 121, 130, 134, 135, 135, 140, 145, 153, 154, 170, 170, 183, 186, 190, 195, 203, 212, 218, 235, 239, 247, 264, 265, 308, 315, 326, 330, 338, 342, 345, 351, 376, 382, 387, 403, 411, 425, 472, 482, 503, 506, 542, 548]}, "(0, 0, ζ)": {"ζ = 0": [0, 0, 0, 43, 63, 103, 109, 110, 113, 116, 116, 132, 136, 156, 156, 172, 182, 182, 185, 190, 194, 206, 228, 233, 233, 258, 277, 281, 300, 313, 328, 332, 336, 337, 358, 363, 368, 369, 370, 384, 410, 412, 413, 510, 510, 520, 551, 553], "ζ = 1/4*": [46, 49, 97, 101, 102, 112, 118, 119, 127, 132, 134, 136, 142, 150, 160, 166, 175, 179, 180, 201, 214, 214, 230, 230, 251, 265, 274, 283, 289, 315, 316, 317, 324, 332, 339, 352, 360, 370, 376, 382, 421, 442, 444, 498, 499, 529, 539, 553], "ζ = 1/2": [80, 80, 84, 84, 120, 120, 129, 129, 136, 136, 142, 142, 156, 156, 173, 173, 189, 189, 217, 217, 221, 221, 234, 234, 246, 246, 271, 271, 287, 287, 319, 319, 321, 321, 343, 343, 366, 366, 380, 380, 463, 463, 475, 475, 486, 486, 548, 548]}}, "density_of_states": {"bin_width_cm-1": 40, "percent_of_modes": [0, 2, 11, 16, 10, 11, 7, 9, 11, 6, 3, 3, 5, 6], "percent_imaginary": "<0.1"}, "mean_frequency_cm-1": null, "zero_point_energy_meV_per_atom": null, "vibrational_entropy_J_per_K_mol_atoms": null, "isochoric_heat_capacity_J_per_K_mol_atoms": null}, "structure": {"cell": {"a": 6.129, "b": 7.083, "c": 6.119, "beta": 109.52}, "sites": [["La", "2e", 0, 0.1265, 0.25], ["Y", "2e", 0, 0.6212, 0.25], ["Y", "2f", 0.5, 0.3769, 0.25], ["Y", "2f", 0.5, 0.8692, 0.25], ["N", "4g", 0.2522, 0.3808, 0.5077], ["N", "4g", 0.2628, 0.1343, 0.9966]], "relaxed_in": "r²SCAN", "starting_structure": "a calculated one from the Alexandria database"}, "ground_state": {"method": "r²SCAN", "program": "our DFT code", "energy_above_hull_meV_per_atom": 44, "magnetic_order": "none"}, "notes_on_the_results": {"notes": ["There are imaginary modes at 1 of the 8 wavevectors that were calculated. The lowest calculated mode is 51i cm⁻¹ at Γ. It has 84% of its kinetic energy on N and 11% on Y. N moves furthest. So the crystal would distort at 0 K, unless zero-point motion prevents it. Heat can make such a structure stable, which harmonic phonons can't show.", "The optical frequencies at Γ are without the shift of the longitudinal modes, which takes none above the highest.", "The sums over the modes don't count as values, since they need every mode to be real. With every imaginary mode taken as a real one of the same size, the sums over the zone give a mean frequency of 264 cm⁻¹, a zero-point energy of 49.1 meV per atom, and at 298 K an entropy of 24.3 and a heat capacity of 21.4 J/(K·mol of atoms).", "The remaining notes are on the crystal's structure and ground state.", "At its size, the gap in r²SCAN is typically 20 to 40% too narrow, by our tests, and can be under half the real one."]}, "run_times": {"this_property": ["Our DFT code, r²SCAN single point, 115 runs: from 13 s (16 atoms, 256 k-points) to 2.3 min (32 atoms, 128 k-points) on 16 vCPUs, summing to 2.2 h.", "Our DFT code, r²SCAN DFPT permittivity and Born charges with their ground state (16 atoms, 144 k-points, further k-points of its own for the field's response): 3.2 min on 16 vCPUs (Intel Xeon).", "phonopy, phonon spectrum and thermal properties from given force constants (16 atoms): 4 s on 4 vCPUs (AMD EPYC).", "phonopy, phonon density of states from given force constants (16 atoms): 2 s on 4 vCPUs (AMD EPYC).", "phonopy, phonon dispersion from given force constants (16 atoms): 2 s on 4 vCPUs (AMD EPYC).", "Together these used 36 vCPU-hours."]}}